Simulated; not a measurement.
{"formula": "Ba2TeF2", "space_group": "I4/mmm", "property": "surface energy and band edges", "of": {"face": "(1 0 1)", "termination": "half a plane of Te, with F at 1.04 Å beneath it as cut"}, "method": {"name": "r²SCAN+rVV10 on a slab, with HSE06 for the band edges that are marked so", "program": "dft", "known_error": "In our tests on ten faces, ionisation energies were on average 0.4 eV off in HSE06 and 0.8 in r²SCAN, and up to 1.1 and 1.7 too low (MgO), and seven faces' affinities 0.3 and 0.4 eV off on average, and up to 0.9 and 1.2; the surface energy is untested."}, "notes": ["The band edges are the crystal's own, and leave out the face's states in the gap.", "The cut leaves half of one plane on each side, and a face that ends in a whole plane can have very different values.", "The cut breaks 12.6 Ba–Te (3.67 Å) and 6.3 Ba–F (2.64 Å) bonds per nm², for the two new faces together.", "The slab is bare and stoichiometric. A learned potential (PET-OMat) chose its cut and starting positions, from which r²SCAN+rVV10 relaxed it, with its middle held. A reconstruction may have been missed.", "The remaining notes are on the crystal's structure and ground state.", "The gap in r²SCAN+rVV10 is typically 20 to 30% too narrow, by our tests.", "With spin–orbit coupling a gap in r²SCAN+rVV10 is usually too narrow, so it needn't be nearer the real one than the gap without."], "structure": {"cell": {"a": 4.364, "c": 13.847}, "sites": [["Ba", "4e", 0, 0, 0.3568], ["Te", "2a", 0, 0, 0], ["F", "4d", 0, 0.5, 0.25]], "relaxed_in": "r²SCAN+rVV10", "starting_structure": "a calculated one from the Alexandria database", "slab": {"atoms": 60, "thickness_A": 25.0, "surface_cell": {"a": 7.58, "b": 8.73, "gamma": 73.3}}}, "values": {"surface_energy_J_per_m2": 0.71, "ionisation_energy_eV": 5.28, "electron_affinity_eV": 2.59, "ionisation_energy_hse06_eV": 5.5, "electron_affinity_hse06_eV": 2.3, "gap_at_face_eV": 2.08, "filled_surface_states_above_valence_top_eV": 0.6, "tensile_surface_stress_averaged_over_directions_N_per_m": -0.1, "outer_atoms_move_out_from_slab_middle_A": {"Te": -0.27}}, "ground_state": {"method": "r²SCAN+rVV10", "program": "dft", "energy_above_hull_meV_per_atom": 0, "magnetic_order": "none"}, "notes_on_the_results": {"notes": ["The values leave out spin–orbit coupling, which takes the crystal's gap from 2.68 to 2.43 eV, and can move both band edges.", "Another cut of this face gives 0.69 J/m²."]}, "run_times": {"this_property": ["The learned potential PET-OMat, first guess at the structure, which DFT may not use (5 atoms): 8 s on 4 vCPUs (Intel Xeon).", "The learned potential PET-OMat, screening and relaxations of candidate slabs, 3 runs (at most 128 atoms): from 19 s (1 face) to 2.3 min (12 faces) on 16 vCPUs (AMD EPYC), summing to 3.1 min.", "r²SCAN+rVV10 relaxation in a fixed cell, 2 runs (cell with vacuum, 5 steps): 52 s (20 atoms, 9 k-points) and 1.9 min (25 atoms, 8 k-points) on 4 vCPUs (Intel Xeon).", "r²SCAN+rVV10 relaxation in a fixed cell, 6 runs (cell with vacuum): from 18 s (20 atoms, 16 k-points, 5 steps) to 54 s (60 atoms, 6 k-points, 5 steps) on 16 vCPUs (Intel Xeon), summing to 3.8 min.", "r²SCAN+rVV10 single point, 10 runs: from 4 s (5 atoms, 120 k-points) to 98 s (25 atoms, 15 k-points, cell with vacuum) on 4 vCPUs, summing to 5.2 min.", "r²SCAN+rVV10 single point, 6 runs (cell with vacuum): from 25 s (40 atoms, 4 k-points) to 38 s (30 atoms, 15 k-points) on 16 vCPUs, summing to 3.3 min.", "r²SCAN+rVV10 single point with band energies, 4 runs (cell with vacuum): from 44 s (30 atoms, 15 k-points, bands at 32 k-points) to 86 s (60 atoms, 9 k-points, bands at 20 k-points) on 16 vCPUs (Intel Xeon), summing to 4.3 min.", "r²SCAN+rVV10 single point with band energies, 2 runs (5 atoms, bands at 1 k-point): 7 s (75 k-points) and 8 s (64 k-points) on 4 vCPUs (Intel Xeon).", "HSE06 single point with band energies (5 atoms, 64 k-points, bands at 1 k-point): 12 s on 16 vCPUs (Intel Xeon).", "HSE06 single point, 4 runs (cell with vacuum): from 18 s (20 atoms, 4 k-points) to 2.1 min (25 atoms, 9 k-points) on 16 vCPUs (Intel Xeon), summing to 5.2 min.", "Together these used 5.9 vCPU-hours.", "These runs were for 4 cuts of its faces together."]}}